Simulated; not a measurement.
{"formula": "CoPdO2", "space_group": "R-3m", "property": "the elastic constants, and the bulk, shear and Young's moduli", "method": {"name": "small strains, starting from the crystal as relaxed in BLYP", "program": "our DFT code", "run_in": "BLYP", "as_run": ["Our DFT code strained the relaxed crystal, in BLYP."], "in_general": "The cell is strained slightly along each independent direction, its atoms are relaxed, and the elastic constants are read from the stresses, in the ground state's own method and magnetic order. The moduli are Hill's means for a dense polycrystal at 0 K. They say how a perfect crystal gives at first, and nothing of when it yields or breaks. Our DFT code, VASP or ABINIT gives the forces and stresses, and our own scripts fit the constants to them. Outside our DFT code they also relax the atoms, and they correct VASP's stress for its cutoff."}, "notes": ["Our DFT code strained the relaxed crystal, in BLYP."], "values": {"bulk_modulus_in_GPa": 181, "shear_modulus_in_GPa": 84, "Young's_modulus_in_GPa": 217}, "structure": {"cell": {"a": 2.909, "c": 18.042}, "sites": [["Co", "3a", 0, 0, 0], ["Pd", "3b", 0, 0, 0.5], ["O", "6c", 0, 0, 0.3869]], "relaxed_in": "BLYP", "starting_structure": "a calculated one from the Materials Project"}, "notes_on_the_results": {"notes": ["Elastic constants in GPa (atoms relaxed under strains of about 2%, x along a and y in the plane of a and b): C₁₁ = 281, C₁₂ = 103, C₁₃ = 110, C₃₃ = 460, C₄₄ = 59.5, C₁₄ = −3.4.", "A polycrystal, by Hill's mean: bulk modulus 181 GPa, shear modulus 83.6 GPa, Young's modulus 217 GPa, Poisson's ratio 0.30."]}, "run_times": {"this_calculation": ["Our DFT code, BLYP relaxation in a fixed cell for the elastic constants, 4 runs (4 atoms, 25×25×25 k-mesh): from 47 s (3 steps) to 1.8 min (4 steps) on 16 vCPUs, summing to 4.7 min."]}}